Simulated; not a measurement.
{"formula": "AgTeS", "space_group": "P1", "property": "large polarons", "method": {"name": "r²SCAN+rVV10, by Fröhlich's model and Feynman's solution of it, from the band masses, the Born charges and the vibrations at Γ, with the response to a field in r²SCAN", "program": "dft", "known_error": "In our tests on six simple semiconductors and halides, the electrons' coupling lay within 20% of the value that follows from measurements in five (listed by Devreese, arXiv:cond-mat/0004497) and was half of it in CuCl (whose measured phonon we took from memory), and holes, edges of d or f bands and compounds of Pb, Bi or Po weren't tested."}, "notes": ["Spin–orbit coupling is left out. Where an edge is made of the levels of Te, other than s levels, it can change that carrier's mass severalfold, and the other values change with the mass.", "Masses are in electron masses, at the polar phonons' energy from each band edge, and α is the Fröhlich coupling. The model leaves out short-range forces, which can trap a carrier whatever its α.", "Here k is in the reciprocal vectors of the cell that is given.", "The remaining notes are on the crystal's structure and ground state.", "r²SCAN+rVV10 puts Cu's and Ag's filled d levels too high, so such a compound's gap is typically 0.6 to 1.1 eV too narrow, and can close."], "caution": "Some of these results are doubtful; see the notes after them.", "structure": {"cell": {"a": 4.841, "b": 5.374, "c": 6.514, "alpha": 83.49, "beta": 72.12, "gamma": 63.93}, "sites": [["Ag", "1a", 0, 0, 0], ["Ag", "1a", 0.344, 0.3621, 0.2244], ["Te", "1a", 0.0507, 0.4879, 0.8605], ["Te", "1a", 0.7117, 0.6742, 0.5048], ["S", "1a", 0.4895, 0.8399, 0.1662], ["S", "1a", 0.6002, 0.2688, 0.559]], "relaxed_in": "r²SCAN+rVV10", "starting_structure": "a calculated one from the Alexandria database"}, "values": {"electron_frohlich_coupling": 0.564, "electron_polaron_binding_meV": 11, "electron_polaron_mass_m_e": 0.27, "hole_frohlich_coupling": 0.786, "hole_polaron_binding_meV": 15, "hole_polaron_mass_m_e": 0.49, "mean_longitudinal_polar_phonon_meV": 18}, "ground_state": {"method": "r²SCAN+rVV10", "program": "dft", "energy_above_hull_meV_per_atom": 98, "magnetic_order": "none"}, "notes_on_the_results": {"notes": ["ε∞ is 16.41 and ε₀ is 48.0, and 1/ε∞ − 1/ε₀, as a mean over directions, is 0.0369. The longitudinal polar modes that screen most lie between 9 and 30 meV. One mean stands for them only roughly.", "Electrons, at a point near k = (0.15, 0.49, 0.33): the conductivity mass is 0.24, and α uses ⟨√m⟩² = 0.28. Summed over the polar modes, α is 0.56, and with a mean phonon of 19 meV the length √(ħ/2mω) is 27.1 Å. The polaron is bound by 10.6 meV, and its mass is 0.27. With the band's anisotropy, the coupling is taken to add to the polaron's mass as α = 0.63 would in a round band. By direction and band, the masses run from about 0.12 to 0.62 or more, so one mass stands for them only roughly. Another valley at a point near k = (0.32, 0.49, −0.3), 0.07 eV further from the gap, is left out.", "Holes, at a point near k = (0.46, 0.5, 0.03): the conductivity mass is 0.42, and α uses ⟨√m⟩² = 0.52. Summed over the polar modes, α is 0.79, and with a mean phonon of 18 meV the length √(ħ/2mω) is 20.0 Å. The polaron is bound by 14.6 meV, and its mass is 0.49. With the band's anisotropy, the coupling is taken to add to the polaron's mass as α = 0.97 would in a round band. By direction and band, the masses run from about 0.23 to 3.1 or more, so one mass stands for them only roughly. Another valley at a point near k = (0.05, −0.45, 0), 0.08 eV further from the gap, is left out.", "In this method a strain lowers the structure's energy, so it is mechanically unstable, and these values are for it undistorted.", "With so narrow a calculated gap, ε∞ and a light band's mass can be far off, and the polarons' values with them.", "The remaining notes are on the crystal's structure and ground state.", "Started from a learned potential's guess instead, DFT relaxes the crystal into another form, with space group P1 and 23.85 Å³ per atom, which is 41 meV per atom lower, and which the energy above the hull doesn't count."]}, "run_times": {"this_property": ["r²SCAN+rVV10 finite-difference Γ-point phonons with their ground state (6 atoms, 280 k-points): 6.4 min on 16 vCPUs (Intel Xeon).", "r²SCAN DFPT permittivity and Born charges with their ground state (6 atoms, 280 k-points, 432-point k-mesh for the density and further k-points of its own for the field's response): 3.0 min on 16 vCPUs (Intel Xeon).", "r²SCAN+rVV10 single point with band energies, 2 runs (6 atoms, 168 k-points, bands at 393 k-points): 11 to 21 s each on 16 vCPUs (Intel Xeon).", "r²SCAN+rVV10 single point with band energies, 8 runs (6 atoms, 168 k-points): from 12 s to 23 s (both of those: bands at 1 k-point) on 4 vCPUs (Intel Xeon), summing to 2.1 min.", "Together these used 2.8 vCPU-hours."]}}